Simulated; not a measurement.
{"formula": "NaYRuH6", "space_group": "F-43m", "property": "point defect", "of": {"defect": "Y on Na's site"}, "method": {"name": "HSE06 supercell at one k-point, with the atoms held where r²SCAN left them after a search in PBEsol, and corrected for its size", "program": "VASP 6.6.1, with our DFT code for the band gap and the permittivities, and pydefect 0.10.1 for the correction"}, "notes": ["This method has missed carriers that trap themselves on low-spin Co in its oxides, so it may miss one on Ru here, and a level near a band edge may in truth be deeper.", "Each charge's spin was chosen at a k-point that splits degenerate levels, and in PBEsol unless another came close there, so a higher one may be the true one. Only the nearest neighbours are listed, so longer bonds may be left out.", "In such a compound of Ru, HSE06's gap may be too wide as well as too narrow, and the levels' depths err with it.", "The remaining notes are on the crystal's structure and ground state.", "The gap in r²SCAN is typically 20 to 30% too narrow, by our tests."], "caution": "Some of these results are doubtful; see the notes after them.", "structure": {"cell": {"a": 6.994}, "sites": [["Na", "4a", 0, 0, 0], ["Y", "4b", 0.5, 0.5, 0.5], ["Ru", "4c", 0.25, 0.25, 0.25], ["H", "24g", 0.0075, 0.25, 0.25]], "relaxed_in": "r²SCAN", "starting_structure": "a calculated one, made by putting other elements into a structure from the Materials Project or the Crystallography Open Database and relaxing it with the learned potential PET-OMat"}, "values": {"host_band_gap_eV": 3.95, "stable_charges": [2, 1, 0], "transition_levels": [{"charges": "+2/+1", "above_valence_band_eV": 3.44, "below_conduction_band_eV": 0.5}, {"charges": "+1/0", "above_valence_band_eV": null, "below_conduction_band_eV": null}]}, "ground_state": {"method": "r²SCAN", "program": "our DFT code", "energy_above_hull_meV_per_atom": 0, "magnetic_order": "none"}, "notes_on_the_results": {"notes": ["Charges from +2 to −2 were calculated, in a supercell of 72 atoms whose images lie 9.9 Å apart. There, at one mean-value k-point, away from Γ, VASP relaxed 21 defect structures with PBEsol, and then, with r²SCAN, the best at each charge that the defect held. A relaxation stops, often at its first step in the second functional, once it is predicted to gain under 4 meV more in the first or 8 meV in the second, and that gain is counted. One that runs out of steps may have up to 50 meV left. The size correction (after Kumagai and Oba) uses a static permittivity of 11.8.", "VASP then ran HSE06 on three of the defect's structures and on the perfect cell, with the atoms held. Those are the states that were stable in r²SCAN or might become so, and the hybrid hasn't tested any other charge. The valence-band top is the perfect cell's highest level, moved by r²SCAN's step from its k-point to the true top, and the gap of 3.9 eV is HSE06's by our DFT code.", "A carrier is widely spread in the hybrid. In so small a cell its exchange with itself and the size correction then make its level too deep, so that isn't settled.", "As the Fermi level rises through the gap, the defect's charge goes from +2 to +1, then 0. (+2/+1) lies 3.44 eV above the valence-band top and 0.50 eV below the conduction-band bottom. (+1/0) isn't settled, and came out 3.83 eV above the valence-band top and 0.11 eV below the conduction-band bottom. No negative state was found to be stable in the gap.", "Counting from the valence-band top, the study from r²SCAN's energies, in the same gap, has (+2/0) at 3.68 eV. Not all of that study's levels are settled.", "At a charge of +2, it has 12 H at 2.43 Å and 4 Ru at 2.95 Å, where Na had 12 H at 2.47 Å and 4 Ru at 3.03 Å. At a charge of +1, with one unpaired electron and 66% of the atoms' spin on four Ru and one Y, it has 12 H at 2.41 to 2.44 Å, where Na had 12 H at 2.47 Å. At a charge of 0, with two unpaired electrons and 59% of the atoms' spin on four Ru and one Y, it has 12 H at 2.40 to 2.43 Å, where Na had 12 H at 2.47 Å.", "At a charge of 0 a carrier has a wide orbital, which in so small a cell gains up to 0.19 eV too much by exchange with itself, so it may be bound that much less."], "on_the_method": {"known_error": "This sort of defect wasn't checked systematically, but donors' levels deeper than 0.1 eV were 0.3 eV from measured ones on average, and anion vacancies' 0.5 eV."}}, "run_times": {"this_property": ["Our DFT code, r²SCAN single point (9 atoms, 5×5×5 k-mesh): 5 s on 4 vCPUs (Intel Xeon).", "Our DFT code, HSE06 single point with band energies (9 atoms, 5×5×5 k-mesh, bands at 3 k-points): 11 s on 16 vCPUs (Intel Xeon).", "Our DFT code, r²SCAN single point with band energies (9 atoms, 6×6×6 k-mesh, bands at 4 k-points): 8 s on 4 vCPUs (Intel Xeon).", "Our DFT code, r²SCAN DFPT Γ-point phonons, permittivity and Born charges with their ground state (9 atoms, 6×6×6 k-mesh, further k-points of its own for the field's response): 20 s on 16 vCPUs (Intel Xeon).", "pydefect, finite-size charge corrections, 21 runs: 2 to 3 s each on 4 vCPUs (AMD EPYC), summing to 45 s.", "Its runs, timed or not, include those on the perfect crystal, and the semilocal search for the defect's structures."]}}